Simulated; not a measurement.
{"formula": "Cu3VTe3S", "space_group": "R3m", "property": "point defect", "of": {"defect": "Mg on Cu's site"}, "method": {"name": "r²SCAN supercell at one k-point, searched from several starting structures in PBEsol, corrected for its size, and set against HSE06's band edges", "program": "VASP 6.6.1, with our DFT code for the band edges and the permittivity, our DFT code for the search for higher spins, and pydefect 0.10.1 for the correction"}, "notes": ["Charges from +1 to −1 were calculated, in a supercell of 48 atoms whose images lie 9.9 Å apart. There, at one mean-value k-point, away from Γ, VASP relaxed ten defect structures with PBEsol, and then, with r²SCAN, the best at each charge that the defect held. A relaxation stops, often at its first step in the second functional, once it is predicted to gain under 4 meV more in the first or 8 meV in the second, and that gain is counted. One that runs out of steps may have up to 50 meV left. The size correction (after Kumagai and Oba) uses a static permittivity of 9.6 to 10.3 by axis.", "The remaining notes are on the crystal's structure and ground state.", "r²SCAN puts Cu's and Ag's filled d levels too high, so such a compound's gap is typically 0.6 to 1.1 eV too narrow, and can close."], "caution": "Some of these results are doubtful; see the notes after them.", "structure": {"cell": {"a": 8.055, "c": 10.308}, "sites": [["Cu", "9b", 0.1599, 0.8401, 0], ["V", "3a", 0, 0, 0.1677], ["Te", "9b", 0.1727, 0.8273, 0.2496], ["S", "3a", 0, 0, 0.9538]], "relaxed_in": "r²SCAN", "starting_structure": "a calculated one, made by putting other elements into a structure from the Materials Project or the Crystallography Open Database and relaxing it with the learned potential PET-OMat"}, "values": {"host_band_gap_eV": 1.05, "stable_charges": [1, 0, -1], "further_charges_may_be_stable": true, "transition_levels": [{"charges": "+1/0", "above_valence_band_eV": 0.29, "below_conduction_band_eV": 0.76}, {"charges": "0/-1", "above_valence_band_eV": 0.65, "below_conduction_band_eV": 0.4}], "formation_energy_with_fermi_level_at_valence_band_top_eV": {"+1": 1.3, "0": 1.59, "-1": 2.24}, "formation_energy_with_fermi_level_in_mid_gap_eV": 1.59, "growth_for_these_energies": {"favours_the_defect": "most", "chemical_potentials_from_elements_at_0_K_eV": {"Mg": -2.39, "Cu": -0.05}, "in_equilibrium_with": ["solid Cu₃VTe₄ from the Materials Project", "solid Cu₃VTeS₃ from our own calculations", "solid Cu₇Te₄ from OQMD", "solid MgS from the Materials Project", "solid V₃S₄ from the Materials Project"]}, "unpaired_electrons": {"+1": 0, "0": 1, "-1": 2}, "capture_of_a_carrier": {"charge_before": -1, "captures": "hole", "zero_phonon_line_eV": 0.65, "relaxation_energy_eV": 0.06, "mean_phonon_energy_meV": null, "huang_rhys_factor": null, "classical_barrier_to_nonradiative_capture_eV": null, "emission_peak_if_radiative_eV": 0.58, "emission_width_at_300_K_eV": 0.13}}, "ground_state": {"method": "r²SCAN", "program": "our DFT code", "energy_above_hull_meV_per_atom": 3, "magnetic_order": "none"}, "notes_on_the_results": {"notes": ["Aligned by the mean electrostatic potential, HSE06's valence-band top lies 0.32 eV below r²SCAN's, and its conduction-band bottom 0.13 eV above r²SCAN's, whose gap is 0.60 eV with the supercell's settings. These values leave out spin–orbit coupling, which narrows the ground state's gap by 0.04 eV. Unless it is said below, a deep level stays put while those edges move, so its depth changes by that edge's shift.", "At a charge of +1, it has 1 S at 2.40 Å and 3 Te at 2.71 to 2.75 Å, where Cu had 1 S at 2.28 Å and 3 Te at 2.57 Å. At a charge of 0, with one unpaired electron and 65% of the atoms' spin on one V, it has 1 S at 2.41 Å and 3 Te at 2.68 to 2.76 Å, where Cu had 1 S at 2.28 Å and 3 Te at 2.57 Å. At a charge of −1, with two unpaired electrons and 76% of the atoms' spin on two V, it has 1 S at 2.40 Å and 3 Te at 2.73 to 2.77 Å, where Cu had 1 S at 2.28 Å and 3 Te at 2.57 Å.", "These energies put the crystal 3 meV per atom above its competing phases of other formulas, which is within the functional's error, so it is taken as level with them, which narrows the chemical potentials' range or fixes them.", "Where a closed shell's last filled and first empty orbitals lay close in energy and were at least partly localised, our DFT code relaxed it in r²SCAN both without spin and as a triplet. For the charge of −1, where they lay 0.10 eV apart, the triplet was then relaxed in VASP too, and there it lies 0.89 eV lower than the closed shell once the spread carriers have moved with the band edges (0.63 eV lower before), and so takes its place. No state with opposed spins and no net moment was sought.", "At a charge of −1 the defect can capture a hole from the valence-band top, which frees 0.65 eV. The atoms then move, by 1.6 amu^½ Å in mass-weighted distance, and give 0.06 eV to phonons, so the emission peaks at 0.58 eV. They relax too little within the cell for the phonons' energy to be told from noise, but by a classical estimate the band is 0.13 eV wide at half its height at 300 K. As it came, that energy is 29 meV, for a Huang–Rhys factor of 2.2, which is only for information. The two states' parabolas cross 1.4 eV up, which is the classical barrier to capture without light. Any error in HSE06's gap passes into these energies. With so little relaxation the barrier can't be told from noise either. In our tests in GaN, this method's emission peaks were 0.15 to 0.9 eV too low.", "At a charge of −1 the extra electrons spread widely from each of the search's usual starting structures that settled in PBEsol, whose conduction band lies too low. So four distorted starting structures were relaxed again at a k-point where that band lies 0.11 eV higher. None gave a settled structure with those electrons localised in the gap. The triplet at that charge comes from a separate test. A DX centre isn't ruled out.", "The level (+1/0) lies inside r²SCAN's own valence band, and would leave the gap if it moved with that edge to HSE06's. Each charge's spin was chosen at a k-point that splits degenerate levels, and in PBEsol unless another came close there or a triplet was run as above, so a higher one may be the true one. Only the nearest neighbours are listed, so longer bonds may be left out."], "on_the_method": {"known_error": "Twenty donors' levels were 0.15 eV from measured ones on average, but the seven deeper than 0.1 eV were 0.4 off and the worst 1.4; formation energies were 0.5 eV off for Schottky and Frenkel pairs, nearly all in halides, and a like calculation of neutral oxygen vacancies was 0.8 eV off."}}, "run_times": {"this_property": ["Our DFT code, HSE06 single point with band energies (8 atoms, 108 k-points, bands at 5 k-points): 1.9 min on 16 vCPUs (Intel Xeon).", "Our DFT code, HSE06 single point (8 atoms, 108 k-points): 52 s on 16 vCPUs (Intel Xeon).", "Our DFT code, r²SCAN single point with band energies (8 atoms, 108 k-points, bands at 4 k-points): 13 s on 4 vCPUs (Intel Xeon).", "Our DFT code, r²SCAN DFPT Γ-point phonons, permittivity and Born charges with their ground state (8 atoms, 112 k-points, 250-point k-mesh for the density and further k-points of its own for the field's response): 66 s on 16 vCPUs (AMD EPYC).", "pydefect, finite-size charge corrections, 17 runs: 2 to 4 s each on 4 vCPUs, summing to 49 s.", "Our DFT code, r²SCAN relaxation of a supercell's atoms, to compare its spins, 2 runs (48 atoms, 1 k-point, 2 steps): 2.0 min and 12 min (spin-polarised) on 4 vCPUs (Intel Xeon).", "Its runs, timed or not, include those on the perfect crystal, and any on an element, but not those behind its hull of competing phases."]}}